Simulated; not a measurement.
{"formula": "Sr3Ni2Cu2Sb4", "space_group": "P-3m1", "property": "band gap", "method": {"name": "HSE06, without phonons or spin–orbit coupling, but for the values that name the coupling", "program": "dft", "known_error": "In our tests HSE06 closed several narrow gaps, of up to 0.3 eV, and an optical one of 0.75 eV. A zero can also be false where the real crystal has a lower symmetry."}, "values": {"band_gap_eV": 0.0, "band_gap_with_spin_orbit_eV": 0.0}, "structure": {"cell": {"a": 4.382, "c": 16.253}, "sites": [["Sr", "1a", 0, 0, 0], ["Sr", "2c", 0, 0, 0.2787], ["Ni", "2d", "1/3", "2/3", 0.4354], ["Cu", "2d", "1/3", "2/3", 0.8585], ["Sb", "2d", "1/3", "2/3", 0.1383], ["Sb", "2d", "1/3", "2/3", 0.587]], "relaxed_in": "r²SCAN+rVV10", "starting_structure": "a calculated one from the Alexandria database"}, "ground_state": {"method": "r²SCAN+rVV10", "program": "dft", "energy_above_hull_meV_per_atom": 86, "band_gap_eV": 0.0, "band_gap_with_spin_orbit_eV": 0.0, "magnetic_order": "none"}, "notes_on_the_results": {"notes": ["When HSE06 is made self-consistent with spin–orbit coupling, there is still no gap."]}, "run_times": {"this_property": ["HSE06 single point with band energies (11 atoms, 72 k-points, bands at 5 k-points): 79 s on 16 vCPUs (Intel Xeon).", "r²SCAN+SOC single point with band energies (11 atoms, 144 k-points, with a search for the band edges over many further k-points): 38 s on 16 vCPUs (AMD EPYC).", "HSE06+SOC single point with band energies (11 atoms, 72 k-points, bands at 3 k-points): 6.7 min on 32 vCPUs (Intel Xeon).", "r²SCAN single point, 2 runs (11 atoms): 13 s (36 k-points) and 31 s (363 k-points) on 4 vCPUs (Intel Xeon).", "r²SCAN single point with band energies (11 atoms, 225 k-points, bands at 111 k-points): 20 s on 16 vCPUs (Intel Xeon).", "Together these used 4.2 vCPU-hours."]}}